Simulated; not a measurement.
{"formula": "DyCuS2", "space_group": "Pnma", "property": "quasiparticle band gap", "method": {"name": "G₀W₀ from r²SCAN with our DFT code's correction for the incomplete basis, without phonons or spin–orbit coupling", "program": "Our DFT code, with the basis correction from", "known_error": "In our tests on 40 compounds of Cu, G₀W₀ from r²SCAN with the basis correction and the self-energy's diagonal alone missed 26 measured band gaps by 0.3 eV on average (by 14% in the median) and by 0.8 at worst, and was too wide in 6 and too narrow in 20. It lay from 0.19 eV below to 0.78 eV above the 14 measured optical gaps, which excitons can lower, and differed from them by 7% in the median. Spin–orbit coupling was included in those tests."}, "notes": ["Excitons absorb light below this gap: by some tens of meV in a covalent semiconductor, by up to several tenths of an eV in an oxide, and by 1 to 4 eV where molecular ions or separate groups, such as NO₂⁻ or VO₄³⁻, hold them.", "Coordinates of k are in the reciprocal axes of the conventional cell.", "The remaining notes are on the crystal's structure and ground state.", "Dy is calculated as trivalent, with its 4f electrons held in the core, so their moment and levels are left out. Its PAW file is pslibrary's, regenerated with an added f projector that was set by agreement with VASP."], "values": {"band_gap_eV": 2.82, "gap_type": "indirect, but nearly direct", "valence_top_at": "Γ", "conduction_bottom_at": "near k = (0, 0, 0.25)", "least_direct_gap_eV": 2.84, "least_direct_gap_at": "Γ", "numerical_error_eV": 0.25, "quasiparticle_weight_at_valence_top": 0.72, "quasiparticle_weight_at_conduction_bottom": 0.78, "gap_between_the_same_states_in_r²SCAN_eV": 1.86, "gap_between_the_same_states_with_bare_exchange_eV": 10.5}, "structure": {"cell": {"a": 13.416, "b": 3.94, "c": 6.238}, "sites": [["Dy", "4c", 0.1342, 0.25, 0.0013], ["Cu", "4c", 0.4567, 0.25, 0.124], ["S", "4c", 0.2973, 0.25, 0.2565], ["S", "4c", 0.4607, 0.25, 0.7467]], "relaxed_in": "r²SCAN", "starting_structure": "a measured one from the Crystallography Open Database"}, "ground_state": {"method": "r²SCAN", "program": "our DFT code", "energy_above_hull_meV_per_atom": 0, "band_gap_eV": 1.85, "magnetic_order_without_4f_moments": "none"}, "notes_on_the_results": {"notes": ["At their nearest, the two edges' k-points lie 0.26 Å⁻¹ apart.", "Other k-points, in another valley or along a flat band, lie so near an edge in energy that whether the gap is direct is too close to tell. Taken at face value, the conduction band is 0.03 eV higher at Γ than at a point near k = (0, 0, 0.25).", "On 18 k-points, with the screening and the empty bands cut off at 100 eV, G₀W₀'s gap is an unconverged 2.43 eV between the final edge states. Extrapolating the mesh, from 8 and 18 points, changes that by +0.01 eV. Our DFT code's own correction for the incomplete basis, taken from two further runs on that finer mesh, one without it and one with it and with the program's own choice of bands and screening cutoff, changes it by +0.37 eV. An edge lies between the mesh's points, where the correction is interpolated. The numerical error is about ±0.25 eV, mostly from the basis. The basis's share of that error isn't measured for this crystal, but is taken as 40% of the correction, and at least 0.25 eV.", "The compact d levels of Cu converge very slowly with the basis in GW, so where they form a band edge, the gap rests on our DFT code's correction for that basis, and may be off by a few tenths of an eV.", "The 4f electrons of Dy are held in the core, so this is the gap between the other bands, and any 4f level inside it is missed.", "As is usual, this G₀W₀ takes only the self-energy's diagonal, and linearises the quasiparticle equation. The weights Z are from the runs without the basis correction.", "Our DFT code gives the quasiparticle levels and their correction for the basis, and our own scripts extrapolate them in k-points and interpolate them onto a denser mesh of k-points."]}, "run_times": {"this_property": ["Our DFT code, G₀W₀@r²SCAN quasiparticle energies with their ground state (16 atoms, 8 k-points, 833 bands, 100 eV screening cutoff): 45 s on 4 vCPUs (AMD EPYC).", "Our DFT code, G₀W₀@r²SCAN quasiparticle energies with their ground state (16 atoms, 18 k-points, 833 bands, 100 eV screening cutoff): 24 s on 16 vCPUs (AMD EPYC).", "Our DFT code, r²SCAN single point with band energies (16 atoms, 30 k-points, bands at 7 k-points): 14 s on 4 vCPUs (AMD EPYC).", "Our DFT code, G₀W₀@r²SCAN quasiparticle energies without the basis correction, with their ground state (16 atoms, 18 k-points, 833 bands, 100 eV screening cutoff): 62 s on 4 vCPUs (Intel Xeon).", "Our DFT code, G₀W₀@r²SCAN quasiparticle energies with the basis correction, with their ground state (16 atoms, 18 k-points, 511 bands, 100 eV screening cutoff): 55 s on 4 vCPUs (Intel Xeon).", "Together these used 18 vCPU-minutes."]}}